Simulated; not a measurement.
{"formula": "Pd3Pt4", "space_group": "Immm", "property": "magnetic moments under pressure", "method": {"name": "r²SCAN, from cells of slightly less and more volume with the shape and atoms relaxed, at 0 K", "program": "dft", "known_error": "In our tests of r²SCAN on three strongly magnetic metals, the net moment's fall with pressure was within 12% of the measured one in two of them, but three times too small in YFe₂, and in 29 crystals whose d ln m/d ln V was 1 or more, another meta-GGA found no magnetic order in half, and typically differed by a factor of two in the rest."}, "notes": ["The values leave out spin–orbit coupling."], "caution": "Some of these results are doubtful; see the notes after them.", "values": {"log_moment_slope_with_log_volume": 5.42, "hydrostatic_bulk_modulus_GPa": 225}, "structure": {"cell": {"a": 2.77, "b": 3.942, "c": 19.417}, "sites": [["Pd", "2a", 0, 0, 0], ["Pd", "4i", 0, 0, 0.2859], ["Pt", "4i", 0, 0, 0.143], ["Pt", "4i", 0, 0, 0.428]], "relaxed_in": "r²SCAN", "starting_structure": "a calculated one from the Alexandria database"}, "ground_state": {"method": "r²SCAN", "program": "dft", "energy_above_hull_meV_per_atom": 14, "magnetic_order": "ferromagnetic", "kind_of_order_is_decided_in_this_method": false}, "notes_on_the_results": {"notes": ["With 2% less and more volume (steps of 0.02 in ln V), and the shape and atoms relaxed, in the same magnetic order, the pressure changes by +4.73 and −4.26 GPa, which is a bulk modulus of 225 GPa. Each 1% of volume changes a by 0.31%, b by 0.37% and c by 0.32%.", "The integral of the spin density's size, which is 0.41 μB per atom, changes by −12.33% when squeezed and by +9.36% when stretched, so d ln m/d ln V is 5.42. The net moment changes by −0.322 and +0.242 μB per formula unit.", "Its elastic constants didn't settle whether the structure is mechanically stable, and these results are for it with its symmetry kept.", "The remaining notes are on the crystal's structure and ground state.", "The magnetic order is undecided, since the lowest states are too close to rank with confidence. DFT often gives a metal weak moments that the real one lacks, so this one's may not be real.", "The moments vanish in a run with spin–orbit coupling, so the magnetic order that is given may exist only without it."]}, "run_times": {"this_property": ["r²SCAN relaxation in a fixed cell, 8 runs (7 atoms, 1,200 k-points, spin-polarised): from 19 s (1 step) to 41 s (2 steps) on 16 vCPUs, summing to 3.9 min."]}}